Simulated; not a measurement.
{"formula": "TaWTe4", "space_group": "Cm", "property": "one free layer's structure and bands, and the energy to peel it off the crystal", "method": {"name": "r²SCAN+rVV10", "program": "dft", "known_error": "In our tests its exfoliation energies lay within the wide scatter of measurements for three crystals and 35% under the one measurement for a fourth, and of gapless layers only graphene has been compared, whose work function it put 0.3 eV too low."}, "notes": ["Energies are for each Å² that the layer has in the crystal.", "The layer is polar, so its work functions are for its lower face and then its upper one, by the heights in its structure.", "The layer's values leave out spin–orbit coupling.", "The shortest contact between the crystal's layers is Te–Te.", "The layer was relaxed with about 14 Å of vacuum between its images, keeping its symmetry, and wasn't tested for distortions or unstable vibrations. Its cell is converged to about 0.3% by its stress, with any steps made between relaxations in fixed cells.", "The space group and the ground state are the bulk crystal's, as are the sizes of the errors in the later notes, though their warnings about the method hold for the layer too."], "values": {"exfoliation_energy_meV_per_Å2": 23.1, "exfoliation_energy_meV_per_atom": 89, "exfoliation_energy_without_relaxing_the_layer_meV_per_Å2": 28.4, "layer_band_gap_eV": 0.0, "layer_states_at_fermi_level_per_eV_per_atom": 0.24, "layer_work_function_eV": [4.94, 4.95], "layer_step_in_vacuum_level_eV": 0.01, "layer_magnetic_order": "none", "layer_thickness_between_outermost_nuclei_Å": 4.27, "layer_strain_when_freed_percent": {"least": -5.5, "greatest": 0.1}, "layer_spacing_in_the_crystal_Å": 6.82, "shortest_contact_between_layers_Å": 3.77}, "structure": {"free_layer": {"layer_group_in_its_standard_setting": "pm11", "cell": {"a": 3.346, "b": 6.498, "gamma": 90.0}, "columns": ["element", "x", "y", "height_Å"], "atoms": [["Ta", 0.0, 0.0539, 0.055], ["W", 0.5, 0.6931, -0.095], ["Te", 0.0, 0.7981, -2.137], ["Te", 0.5, 0.3117, -1.592], ["Te", 0.0, 0.4454, 1.499], ["Te", 0.5, 0.9355, 2.137]], "relaxed_in": "r²SCAN+rVV10"}, "bulk_crystal": {"cell": {"a": 14.5, "b": 3.541, "c": 6.491, "beta": 109.9}, "sites": [["Ta", "2a", 0, 0, 0], ["W", "2a", 0.4867, 0, 0.6319], ["Te", "2a", 0.0961, 0, 0.4724], ["Te", "2a", 0.3904, 0, 0.1705], ["Te", "2a", 0.6468, 0, 1.0092], ["Te", "2a", 0.8417, 0, 0.6173]], "relaxed_in": "r²SCAN+rVV10", "starting_structure": "a calculated one from the Alexandria database"}}, "ground_state": {"method": "r²SCAN+rVV10", "program": "dft", "energy_above_hull_meV_per_atom": 10, "magnetic_order": "none"}, "run_times": {"this_property": ["r²SCAN+rVV10 single point, 9 runs (6 atoms): from 23 s (144 k-points, spin-polarised, cell with vacuum) to 62 s (1,440 k-points) on 16 vCPUs (AMD EPYC), summing to 6.3 min.", "r²SCAN+rVV10 single point, 2 runs (6 atoms, cell with vacuum): 22 s (153 k-points) and 24 s (144 k-points) on 4 vCPUs (AMD EPYC).", "r²SCAN+rVV10 relaxation in a fixed cell, 8 runs (6 atoms, 144 k-points, cell with vacuum): from 13 s to 25 s (both of those: 6 steps) on 16 vCPUs (AMD EPYC), summing to 2.6 min.", "r²SCAN+rVV10 single point with band energies (6 atoms, 153 k-points, bands at 172 k-points, cell with vacuum): 23 s on 16 vCPUs (AMD EPYC).", "Together these used 2.5 vCPU-hours."]}}